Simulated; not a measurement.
{"formula": "KSbF6", "space_group": "P4_2/mcm", "property": "orbital make-up of the electronic states", "method": {"name": "r²SCAN, with Löwdin's projections of the states", "program": "our DFT code", "known_error": "In our tests on 61 crystals, our DFT code and VASP agreed within 0.05 eV on a centre and 1 point on a share nine times in ten, but another choice of orbitals often changes a share by 10 to 60% of itself, and typically moves a centre by 0.1 eV, or by 0.3 for an early metal's d and 0.7 for a metal's p."}, "notes": ["Our DFT code projects the states on free atoms' orbitals, made orthogonal by Löwdin's method, and our own script averages over energy, so counts and shares are approximate.", "A shell's centre is the mean energy of the middle 80% of its filled states, over all its element's atoms, and its marks are the means around their 10% and 90% points. Its count includes its share of the bonds, so a formally empty shell has one too.", "What a shell has below the lowest energy that is counted, as in the 2s bands of N, O and F, is left out, so its count can be short.", "Energies are from the valence-band top, and states are counted down to −12 eV, or −17 for K 3p and Sb 5s. A shell may have gaps between its marks, so its centre is a mean and needn't be a level. Weight in a distant band can pull a mark far out, and the centre too.", "The shares of the highest filled and the lowest empty state are means over any states that are degenerate with them. Those within 0.3 eV can differ, since a flatter band nearby can outweigh that state.", "The rest of the states lies in shells that aren't named, such as most elements' outer s, or in no orbital, as between the atoms. At the lowest empty state it is so large that the named shells are a poor description. Most metals' empty p shells aren't projected on, so their neighbours' counts and shares take in part of that weight.", "These states are calculated without spin–orbit coupling, which would split Sb 5p.", "The remaining notes are on the crystal's structure and ground state.", "The gap of a halide in r²SCAN is typically 25 to 35% too narrow, by our tests."], "values": {"filled_shells": {"K 3p": {"electrons_per_atom": 6.0, "centre_eV": -8.46, "lower_mark_eV": -8.5, "upper_mark_eV": -8.4}, "Sb 5s": {"electrons_per_atom": 0.6, "centre_eV": -6.41, "lower_mark_eV": -6.5, "upper_mark_eV": -6.3}, "Sb 5p": {"electrons_per_atom": 0.8, "centre_eV": -3.36, "lower_mark_eV": -3.5, "upper_mark_eV": -2.4}, "F 2p": {"electrons_per_atom": 5.6, "centre_eV": -1.23, "lower_mark_eV": -3.6, "upper_mark_eV": -0.2}}, "shares_within_0.3_eV_of_the_valence_band_top_percent": {"F 2p": 100}, "shares_within_0.3_eV_of_the_conduction_band_bottom_percent": {"Sb 5s": 36, "F 2p": 28, "the rest": 36}, "shares_of_the_highest_filled_state_percent": {"F 2p": 100}, "shares_of_the_lowest_empty_state_percent": {"Sb 5s": 32, "F 2p": 26, "the rest": 42}}, "structure": {"cell": {"a": 5.231, "c": 9.71}, "sites": [["K", "2b", 0, 0, 0.25], ["Sb", "2c", 0.5, 0.5, 0], ["F", "4i", 0.243, 0.243, 0], ["F", "8o", 0.3181, 0.3181, 0.3632]], "relaxed_in": "r²SCAN", "starting_structure": "a calculated one from the Materials Project"}, "ground_state": {"method": "r²SCAN", "program": "our DFT code", "energy_above_hull_meV_per_atom": 0, "magnetic_order": "none"}, "notes_on_the_results": {"notes": ["The highest energy at which K 3p holds most of the states is −8.40 eV, and the next band begins 1.85 eV above that."]}, "run_times": {"this_property": ["Our DFT code, r²SCAN single point with density of states (16 atoms, 75 k-points, 726-point k-mesh for the density of states): 14 s on 16 vCPUs (AMD EPYC)."]}}